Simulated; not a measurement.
{"formula": "Ba4Pd", "space_group": "C2/c", "property": "electric field gradients and quadrupole couplings", "method": {"name": "r²SCAN+rVV10", "program": "our DFT code", "known_error": "In our tests on 74 crystals, 83 quadrupole couplings of various elements lay typically 10% from the measured ones, and within 25% four times in five, though small ones can be far off."}, "notes": ["The gradients are for atoms at rest. Vzz is the tensor's principal value of largest size. A coupling is the size of eQVzz/h, for the isotope's tabulated quadrupole moment Q (Stone, IAEA, INDC(NDS)-0833, 2021). A site's number counts its element's sites in the structure's order.", "The gradient at Pd is what is left of large parts that cancel. In our repeats of gradients over 0.3 × 10²¹ V/m² that passed our other checks, our DFT code's and VASP's sizes differed by over a quarter at 3 of 36 sites of Pd and 12 of 55 of Pt."], "caution": "Some of these results are doubtful; see the notes after them.", "structure": {"cell": {"a": 9.081, "b": 18.095, "c": 7.915, "beta": 124.64}, "sites": [["Ba", "8f", 0.2452, 0.0643, 0.2486], ["Ba", "8f", 0.2455, 0.1915, 0.7328], ["Pd", "4e", 0, 0.1838, 0.25]], "relaxed_in": "r²SCAN+rVV10", "starting_structure": "a guess, made by putting other elements into another crystal's structure, and relaxing or resizing it with learned potentials"}, "values": {"sites": {"Ba1": {"Vzz_1e21_V_per_m2": -4.0, "asymmetry": 0.13, "Vzz_axis": "towards a neighbouring Pd", "isotope": "137Ba", "quadrupole_coupling_size_MHz": 22.8, "highest_NQR_line_MHz": 11.4}, "Ba2": {"Vzz_1e21_V_per_m2": 3.99, "asymmetry": 0.36, "Vzz_axis": "at 86° to its shortest bond (to Pd)", "isotope": "137Ba", "quadrupole_coupling_size_MHz": 22.8, "highest_NQR_line_MHz": 11.6}, "Pd": {"Vzz_1e21_V_per_m2": 0.93, "asymmetry": 0.07, "isotope": "105Pd", "quadrupole_coupling_size_MHz": 14.9, "highest_NQR_line_MHz": 4.46}}}, "ground_state": {"method": "r²SCAN+rVV10", "program": "our DFT code", "energy_above_hull_meV_per_atom": 0, "magnetic_order": "none"}, "notes_on_the_results": {"notes": ["At Pd, a coarser mesh of k-points may change the gradient by up to a quarter, or by 0.04 × 10²¹ V/m² where it is small.", "The remaining notes are on the crystal's structure and ground state.", "No moments are counted, by the atomic spheres and the net moment, but the run that gives the ground state's energy is spin-polarised, which the real crystal may not be. Its spin density's absolute value adds up to 0.22 μB per atom. Other results here may be for a state without spin."]}, "run_times": {"this_property": ["Our DFT code, r²SCAN+rVV10 single point with electric field gradients, 2 runs (10 atoms): 24 s (384 k-points) and 52 s (825 k-points) on 16 vCPUs."]}}